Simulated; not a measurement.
{"formula": "Rb3TaTe2S2", "space_group": "Fmm2", "property": "electric field gradients and quadrupole couplings", "method": {"name": "r²SCAN+rVV10", "program": "dft", "known_error": "In our tests on 74 crystals, 83 quadrupole couplings of various elements lay typically 10% from the measured ones, and within 25% four times in five, though small ones can be far off."}, "notes": ["The gradients are for atoms at rest. Vzz is the tensor's principal value of largest size. A coupling is the size of eQVzz/h, for the isotope's tabulated quadrupole moment Q (Stone, IAEA, INDC(NDS)-0833, 2021). A site's number counts its element's sites in the structure's order.", "Spin–orbit coupling is left out, which can move the gradients at and beside Ta and Te. In our tests it moved some heavy elements' by next to nothing, and Bi's in Bi₂Se₃ by over half.", "The remaining notes are on the crystal's structure and ground state.", "The gap in r²SCAN+rVV10 is typically 20 to 30% too narrow, by our tests."], "caution": "Some of these results are doubtful; see the notes after them.", "structure": {"cell": {"a": 11.121, "b": 12.401, "c": 8.716}, "sites": [["Rb", "4a", 0, 0, 0], ["Rb", "8b", 0.25, 0.25, 0.108], ["Ta", "4a", 0, 0, 0.5262], ["Te", "8c", 0, 0.1777, 0.3562], ["S", "8d", 0.1641, 0, 0.6764]], "relaxed_in": "r²SCAN+rVV10", "starting_structure": "a calculated one from the Open Quantum Materials Database"}, "values": {"sites": {"Rb1": {"Vzz_1e21_V_per_m2": -5.19, "asymmetry": 0.14, "Vzz_axis": "along c", "isotope": "87Rb", "quadrupole_coupling_size_MHz": 16.8, "highest_NQR_line_MHz": 8.41}, "Rb2": {"Vzz_1e21_V_per_m2": -4.53, "asymmetry": 0.13, "Vzz_axis": "at 29° to its shortest bond (to S)", "isotope": "87Rb", "quadrupole_coupling_size_MHz": 14.6, "highest_NQR_line_MHz": 7.33}, "Ta": {"Vzz_1e21_V_per_m2": -8.77, "asymmetry": 0.39, "isotope": "181Ta", "quadrupole_coupling_size_MHz": 673, "highest_NQR_line_MHz": 142}, "Te": {"Vzz_1e21_V_per_m2": -8.44, "asymmetry": 0.86}, "S": {"Vzz_1e21_V_per_m2": -1.76, "asymmetry": 0.66, "isotope": "33S", "quadrupole_coupling_size_MHz": 2.95, "highest_NQR_line_MHz": 1.58}}}, "ground_state": {"method": "r²SCAN+rVV10", "program": "dft", "energy_above_hull_meV_per_atom": 26, "magnetic_order": "none"}, "notes_on_the_results": {"notes": ["Where the asymmetry is near 1, Vzz's sign and axis say little."]}, "run_times": {"this_property": ["r²SCAN+rVV10 single point with electric field gradients (8 atoms, 144 k-points): 57 s on 4 vCPUs (Intel Xeon)."]}}